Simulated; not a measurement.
{"formula": "Bi2Se3", "space_group": "R-3m", "property": "a dopant's or impurity's charge states, levels and formation energy", "of": {"defect": "Sn on Se's site", "site": ["Se", "6c", 0, 0, 0.2143]}, "series": ["Guests on Se's site in Bi2Se3 (R-3m)", "Sn on Se's site in different crystals"], "results": {"r²SCAN+rVV10": {"method": {"name": "r²SCAN+rVV10 supercell at one k-point, searched from several starting structures in PBEsol, corrected for its size, and set against HSE06's band edges, with the energies of the states that are stable or nearly so from a larger supercell of 95 atoms at four k-points", "program": "VASP 6.6.1 for the supercells and the alignment of the band edges, and our DFT code for the host's permittivities, gap in HSE06 and competing phases, with our own scripts for the search, the relaxations and the size correction", "known_error": "As it's run here, against 16 measured levels of s and p elements on a site (12 in Si or Ge), this method was 0.09 eV off on average, or 7% of the gap (34% at worst), where guessing mid-gap is 31% off. That passed our mark. It gave no value for 2 more. For impurities of all sorts it missed our pass mark in Ge, since it lacked over a fifth of the levels and it often mistook the change from one guest to another: 29 levels were 24% of the gap off on average, and mostly too high. The tests of the method as it's run here weren't blind: the calculation, and our rules for which values count, were refined after results on those cases had been seen, though nothing was fitted to them. Formation energies were checked only for 8 interstitial 3d metals in Si, and were 0.43 eV (16%) from measured ones on average, and mostly too low.", "formation_energies": "They are VASP's, all lowered by 0.08 eV, which is our DFT code's difference from it on single points at a charge of +4, each with its own elements. That is because VASP's PAW files here are lighter."}, "values": {"host_band_gap_in_HSE06_eV": 0.81, "stable_charges": null, "transition_levels": [{"charges": "+4/+3", "above_valence_band_eV": 0.49, "below_conduction_band_eV": 0.32}, {"charges": "+3/+2", "above_valence_band_eV": null, "below_conduction_band_eV": null}, {"charges": "+2/0", "above_valence_band_eV": null, "below_conduction_band_eV": null}, {"charges": "0/-1", "above_valence_band_eV": 0.67, "below_conduction_band_eV": 0.14}], "formation_energy_with_fermi_level_at_valence_band_top_eV": {"+4": -0.7, "+3": -0.21, "+2": null, "+1": 1.04, "0": 1.32, "-1": 1.99, "-2": 2.82}, "formation_energy_with_fermi_level_in_mid_gap_eV": null, "growth_for_these_energies": {"favours_the_defect": "most", "chemical_potentials_from_elements_at_0_K_eV": {"Se": -0.73}, "in_equilibrium_with": ["elemental Bi", "solid SnSe from the Materials Project"]}, "unpaired_electrons": {"+4": 0, "+3": 1, "+2": 0, "0": 0, "-1": 1}}, "bader_charges": {"method": "Bader's partition of r²SCAN+rVV10's density in our DFT code, on VASP's structures and spins, in units of e. They are usually much smaller than formal charges.", "by_the_cell's_charge": {"+4": {"guest": 0.87, "atom_that_it_replaces": -0.66, "nearest_neighbours": [{"element": "Se", "count": 3, "mean_charge": -0.7, "in_the_perfect_crystal": -0.66}]}, "+3": {"guest": 0.79, "atom_that_it_replaces": -0.66, "nearest_neighbours": [{"element": "Se", "count": 3, "mean_charge": -0.7, "in_the_perfect_crystal": -0.66}]}, "0": {"guest": 0.33, "atom_that_it_replaces": -0.66, "nearest_neighbours": [{"element": "Bi", "count": 3, "mean_charge": 0.76, "in_the_perfect_crystal": 1.11}, {"element": "Se", "count": 3, "mean_charge": -0.69, "in_the_perfect_crystal": -0.66}]}, "−1": {"guest": 0.22, "atom_that_it_replaces": -0.66, "nearest_neighbours": [{"element": "Bi", "count": 3, "mean_charge": 0.69, "in_the_perfect_crystal": 1.11}, {"element": "Se", "count": 3, "mean_charge": -0.71, "in_the_perfect_crystal": -0.66}]}}}, "second_code": {"method": "Our DFT code repeated the stable states in r²SCAN+rVV10 as single points on VASP's structures and spins, with its own PAW files and its own energies of the elements. It then searched each for a lower electronic state, with the spin free and the atoms held. The structures, the band edges, any change in a larger supercell and any hydrogen-like estimate are taken from the first calculation, so those aren't checked.", "levels_above_valence_band": {"(+4/+3)": {"VASP_eV": 0.49, "dft_eV": 0.52, "difference_as_percent_of_the_gap": 3.1}, "(0/−1)": {"VASP_eV": 0.67, "dft_eV": 0.7, "difference_as_percent_of_the_gap": 3.1}}, "search_by_charge": {"+4": "It found no state more than 0.05 eV lower.", "+3": "It found no state more than 0.05 eV lower.", "0": "It found no state more than 0.05 eV lower.", "−1": "It found no state more than 0.05 eV lower."}}, "g0w0": {"method": "Our DFT code ran G₀W₀ from r²SCAN, without spin–orbit coupling, on the host's own cell, with a k-mesh of 7×7×3, and on the defect's closed shells, with the supercell's 50 sites and one k-point. A closed shell's quasiparticle gives the level with the atoms held, and our own code corrects that for the cell's size, taking its charge as a point. VASP's energy of the relaxation that follows is added where an electron leaves, and subtracted where one arrives. A level that takes several electrons at once is the mean of its steps. These levels weren't converged in the cell's size or checked against measurements, and a d or f level can depend strongly on the functional from which G₀W₀ starts.", "host's_gap_eV": 0.81, "levels": {"(0/−1)": {"r²SCAN+rVV10's_level_as_percent_of_HSE06's_gap": 83, "G₀W₀'s_level_above_its_valence_band_eV": 0.66, "as_percent_of_its_gap": 82, "steps": [{"from_charge": 0, "to_charge": -1, "G₀W₀'s_level_with_the_atoms_held_eV": 1.09, "r²SCAN+rVV10's_relaxation_energy_eV": 0.37, "change_in_a_larger_supercell_eV": -0.06}]}}}}, "HSE06": {"method": {"name": "HSE06 supercell at one k-point, with the atoms relaxed from where r²SCAN+rVV10 left them after a search in PBEsol, and corrected for its size, with r²SCAN+rVV10's changes of energy in a larger supercell of 95 atoms at four k-points", "program": "Our DFT code, after the semilocal runs in VASP 6.6.1, with our own scripts for the search, the relaxations and the size correction", "known_error": "As it's run here, against 18 measured levels of s and p elements on a site (13 in Si or Ge), this method was 0.08 eV off on average, or 9% of the gap (36% at worst), and mostly too high, where guessing mid-gap is 32% off. That passed our mark. For impurities of all sorts it missed our pass mark in Ge, since it lacked over a fifth of the levels and it often mistook the change from one guest to another: 30 levels were 24% of the gap off on average, and mostly too high. The tests of the method as it's run here weren't blind: the calculation, and our rules for which values count, were refined after results on those cases had been seen, though nothing was fitted to them."}, "values": {"host_band_gap_eV": 0.84, "stable_charges": null, "transition_levels": [{"charges": "+4/0", "above_valence_band_eV": null, "below_conduction_band_eV": null}, {"charges": "0/-1", "above_valence_band_eV": 0.82, "below_conduction_band_eV": 0.01}, {"charges": "-1/-2", "above_valence_band_eV": 0.83, "below_conduction_band_eV": 0.0}]}}, "DD-RSH-CAM": {"method": {"name": "DD-RSH-CAM supercell at one k-point, with the atoms relaxed from where r²SCAN+rVV10 left them after a search in PBEsol, and corrected for its size, with r²SCAN+rVV10's changes of energy in a larger supercell of 95 atoms at four k-points", "program": "Our DFT code, after the semilocal runs in VASP 6.6.1, with our own scripts for the search, the relaxations and the size correction", "known_error": "As it's run here, against 16 measured levels of s and p elements on a site (13 in Si or Ge), this method was 0.10 eV off on average, or 10% of the gap (42% at worst), and mostly too high, where guessing mid-gap is 31% off. That passed our mark. It gave no value for 2 more. For impurities of all sorts it missed our pass mark in Ge, since it lacked over a fifth of the levels and it often mistook the change from one guest to another: 30 levels were 23% of the gap off on average, and mostly too high. The tests of the method as it's run here weren't blind: the calculation, and our rules for which values count, were refined after results on those cases had been seen, though nothing was fitted to them."}, "values": {"host_band_gap_eV": 0.75, "stable_charges": null, "transition_levels": [{"charges": "+4/+3", "above_valence_band_eV": 0.49, "below_conduction_band_eV": 0.25, "doubt": "One of its states may have a widely spread carrier, so it is less sure"}, {"charges": "+3/0", "above_valence_band_eV": null, "below_conduction_band_eV": null}, {"charges": "0/-1", "above_valence_band_eV": 0.72, "below_conduction_band_eV": 0.03}]}}}, "explaining_quantities": {"about": "These are for the first supercell, and the charges that came out stable, except those whose energy is only an estimate. Each functional relaxes from the last one's structure, and stops once it's predicted to gain under 8 meV more (16 in r²SCAN, after its first step), so distances may be a few hundredths of an Å off its own minimum, or still the last one's. One k-point can split bonds that should be equal, by as much as 6% for a soft centre in a narrow gap, and so a splitting of that size doesn't show a real distortion. A guest's move off its site may be false too. Orbitals are Kohn–Sham ones at the supercell's one k-point, which misses the band edges, and count from that functional's own valence-band top with no correction for the cell's charge, so they aren't transition levels. The nearest atoms needn't all be bonded.", "host_band_edges_on_r²SCAN+rVV10's_structure_with_the_mean_potentials_aligned": {"r²SCAN+rVV10": {"valence_band_top_eV": 0.0, "conduction_band_bottom_eV": 0.59}, "HSE06": {"valence_band_top_eV": -0.17, "conduction_band_bottom_eV": 0.64}}, "host_static_permittivity_in_r²SCAN_principal_values": [14.5, 81.7, 81.7], "r²SCAN+rVV10": {"moments_and_shares": "within VASP's atomic spheres", "nearest_atoms_of_the_replaced_atom_Å": {"Bi": [2.84, 2.85, 2.86]}, "by_charge": {"+4": {"is_settled": false, "nearest_atoms_Å": {"Se": [2.69, 2.72, 2.75]}, "guest_off_its_site_Å": 1.29, "largest_move_of_a_host_atom_Å": 0.21, "the_cell's_moment_μB": 0, "highest_filled_orbital": {"eV": -0.3, "percent_on_the_guest": 0}, "lowest_empty_orbital": {"eV": 0.82, "percent_on_the_guest": 10}}, "+3": {"is_settled": false, "nearest_atoms_Å": {"Se": [2.72, 2.76, 2.81]}, "guest_off_its_site_Å": 1.25, "largest_move_of_a_host_atom_Å": 0.2, "the_cell's_moment_μB": 1, "moment_on_the_guest_μB": 0.08, "highest_filled_orbital": {"eV": 0.42, "percent_on_the_guest": 11}, "lowest_empty_orbital": {"eV": 0.72, "percent_on_the_guest": 11}}, "0": {"is_settled": false, "nearest_atoms_Å": {"Se": [2.76, 3.27, 3.33], "Bi": [2.99, 3.05, 3.24]}, "guest_off_its_site_Å": 0.6, "largest_move_of_a_host_atom_Å": 0.48, "the_cell's_moment_μB": 0, "highest_filled_orbital": {"eV": 0.17, "percent_on_the_guest": 17}, "lowest_empty_orbital": {"eV": 0.86, "percent_on_the_guest": 13}}, "-1": {"is_settled": false, "nearest_atoms_Å": {"Bi": [3.0, 3.02, 3.04], "Se": [3.18, 3.25, 3.28]}, "guest_off_its_site_Å": 0.57, "largest_move_of_a_host_atom_Å": 0.26, "the_cell's_moment_μB": 1, "moment_on_the_guest_μB": 0.16, "highest_filled_orbital": {"eV": 0.35, "percent_on_the_guest": 20}, "lowest_empty_orbital": {"eV": 0.65, "percent_on_the_guest": 20}}}}, "HSE06": {"moments_and_shares": "Hirshfeld's and Voronoi's, in our DFT code", "nearest_atoms_of_the_replaced_atom_Å": {"Bi": [2.84, 2.84, 2.85]}, "by_charge": {"+4": {"is_settled": false, "nearest_atoms_Å": {"Se": [2.67, 2.71, 2.73]}, "guest_off_its_site_Å": 1.37, "largest_move_of_a_host_atom_Å": 0.24, "the_cell's_moment_μB": 0, "highest_filled_orbital": {"percent_on_the_guest": 0}, "lowest_empty_orbital": {"eV": 1.23, "percent_on_the_guest": 8}}, "0": {"is_settled": false, "nearest_atoms_Å": {"Se": [2.72, 3.34, 3.36], "Bi": [2.99, 3.04, 3.26]}, "guest_off_its_site_Å": 0.62, "largest_move_of_a_host_atom_Å": 0.54, "the_cell's_moment_μB": 0, "highest_filled_orbital": {"eV": 0.25, "percent_on_the_guest": 20}, "lowest_empty_orbital": {"eV": 1.27, "percent_on_the_guest": 9}}, "-1": {"is_settled": false, "nearest_atoms_Å": {"Bi": [3.01, 3.03, 3.03], "Se": [3.22, 3.3, 3.32]}, "guest_off_its_site_Å": 0.57, "largest_move_of_a_host_atom_Å": 0.24, "the_cell's_moment_μB": 1, "moment_on_the_guest_μB": 0.24, "highest_filled_orbital": {"eV": 0.42, "percent_on_the_guest": 20}, "lowest_empty_orbital": {"eV": 0.94, "percent_on_the_guest": 20}}, "-2": {"is_settled": false, "nearest_atoms_Å": {"Bi": [3.02, 3.03, 3.05], "Se": [3.28, 3.32, 3.33]}, "guest_off_its_site_Å": 0.63, "largest_move_of_a_host_atom_Å": 0.21, "the_cell's_moment_μB": 0, "highest_filled_orbital": {"eV": 0.46, "percent_on_the_guest": 20}, "lowest_empty_orbital": {"eV": 1.44, "percent_on_the_guest": 1}}}}, "DD-RSH-CAM": {"moments_and_shares": "Hirshfeld's and Voronoi's, in our DFT code", "nearest_atoms_of_the_replaced_atom_Å": {"Bi": [2.84, 2.84, 2.85]}, "by_charge": {"+4": {"is_settled": false, "nearest_atoms_Å": {"Se": [2.68, 2.72, 2.74]}, "guest_off_its_site_Å": 1.33, "largest_move_of_a_host_atom_Å": 0.22, "the_cell's_moment_μB": 0, "highest_filled_orbital": {"eV": -0.32, "percent_on_the_guest": 0}, "lowest_empty_orbital": {"eV": 1.09, "percent_on_the_guest": 9}}, "+3": {"is_settled": false, "nearest_atoms_Å": {"Se": [2.7, 2.74, 2.82]}, "guest_off_its_site_Å": 1.28, "the_cell's_moment_μB": 1, "moment_on_the_guest_μB": 0.13, "highest_filled_orbital": {"eV": 0.49, "percent_on_the_guest": 12}, "lowest_empty_orbital": {"eV": 0.95, "percent_on_the_guest": 11}}, "0": {"is_settled": false, "nearest_atoms_Å": {"Se": [2.75, 3.3, 3.34], "Bi": [3.01, 3.08, 3.26]}, "guest_off_its_site_Å": 0.62, "largest_move_of_a_host_atom_Å": 0.49, "the_cell's_moment_μB": 0, "highest_filled_orbital": {"eV": 0.2, "percent_on_the_guest": 19}, "lowest_empty_orbital": {"eV": 1.12, "percent_on_the_guest": 11}}, "-1": {"is_settled": false, "nearest_atoms_Å": {"Bi": [3.03, 3.05, 3.06], "Se": [3.19, 3.27, 3.29]}, "guest_off_its_site_Å": 0.58, "largest_move_of_a_host_atom_Å": 0.24, "the_cell's_moment_μB": 1, "moment_on_the_guest_μB": 0.22, "highest_filled_orbital": {"eV": 0.38, "percent_on_the_guest": 19}, "lowest_empty_orbital": {"eV": 0.84, "percent_on_the_guest": 19}}}}}, "structure": {"host": {"relaxed_in": "r²SCAN+rVV10", "relaxed_by": "our DFT code", "cell": {"a": 4.145, "c": 29.28}, "sites": [["Bi", "6c", 0, 0, 0.3994], ["Se", "3a", 0, 0, 0], ["Se", "6c", 0, 0, 0.2143]], "starting_structure": "a measured one from the Crystallography Open Database"}, "defect_in_r²SCAN+rVV10": {"supercell_vectors_Å": [[-10.362, 3.589, 0.0], [-4.145, -4.786, -9.76], [-6.217, -5.982, 9.76]], "the_16_nearest_atoms_from_the_guest_by_charge_Å": {"+4, not settled": [["Se", 1.95, 1.15, -1.46], ["Se", -0.05, -2.28, -1.48], ["Se", -2.0, 1.21, -1.45], ["Bi", 2.21, -1.22, 2.94], ["Bi", -2.24, -1.23, 2.92], ["Bi", -0.03, 2.58, 2.94], ["Bi", -0.07, 2.44, -3.1], ["Bi", 2.04, -1.21, -3.19], ["Bi", -2.14, -1.2, -3.15], ["Se", 2.05, -3.52, 1.3], ["Se", 4.09, -0.02, 1.32], ["Se", 2.0, 3.62, 1.29], ["Se", -2.12, -3.56, 1.29], ["Se", -4.17, 0.0, 1.3], ["Se", -2.07, 3.63, 1.26], ["Se", 4.09, -2.34, -1.54]], "+3, not settled": [["Se", 1.97, 1.13, -1.49], ["Se", -1.98, 1.18, -1.51], ["Se", -0.03, -2.35, -1.54], ["Bi", -0.01, 2.36, 2.78], ["Bi", -2.19, -1.25, 2.9], ["Bi", 2.21, -1.25, 2.92], ["Bi", -0.04, 2.41, -3.16], ["Bi", 2.06, -1.27, -3.21], ["Bi", -2.12, -1.24, -3.21], ["Se", 2.02, 3.55, 1.24], ["Se", -2.07, 3.56, 1.22], ["Se", 4.11, -0.07, 1.28], ["Se", 2.06, -3.57, 1.26], ["Se", -4.13, -0.05, 1.26], ["Se", -2.09, -3.59, 1.26], ["Se", 0.01, 4.75, -1.53]], "0, not settled": [["Se", 1.71, 1.03, -1.91], ["Bi", 2.05, -1.12, 1.86], ["Bi", -0.01, 2.39, 1.9], ["Bi", -2.23, -1.21, 2.02], ["Se", -0.09, -2.42, -2.2], ["Se", -2.16, 1.24, -2.22], ["Se", 2.01, -3.64, 0.56], ["Se", 4.19, -0.02, 0.55], ["Se", -2.14, 3.62, 0.55], ["Se", 2.09, 3.67, 0.55], ["Se", -4.24, 0.01, 0.57], ["Se", -2.16, -3.64, 0.59], ["Bi", -0.1, 2.38, -3.67], ["Bi", 1.97, -1.24, -3.7], ["Bi", -2.16, -1.23, -3.84], ["Se", -2.07, 1.18, 4.05]], "-1, not settled": [["Bi", 2.04, -1.14, 1.87], ["Bi", -2.09, -1.14, 1.86], ["Bi", -0.03, 2.38, 1.89], ["Se", 2.01, 1.18, -2.16], ["Se", -0.05, -2.37, -2.22], ["Se", -2.1, 1.2, -2.22], ["Se", 4.18, 0.01, 0.52], ["Se", 2.05, -3.65, 0.55], ["Se", 2.08, 3.66, 0.52], ["Se", -2.14, 3.63, 0.51], ["Se", -2.13, -3.64, 0.55], ["Se", -4.24, 0.02, 0.52], ["Bi", 2.04, -1.2, -3.77], ["Bi", 0.0, 2.44, -3.77], ["Bi", -2.13, -1.19, -3.83], ["Se", 2.06, 1.21, 4.03]]}}}, "notes": {"on all the methods": ["Charges from +4 to −2 were calculated, in a supercell of 50 atoms whose images lie 11.0 Å apart. There, at one mean-value k-point, away from Γ, VASP relaxed 140 defect structures with PBEsol, and then, with r²SCAN+rVV10, the best at each charge that the defect held. A relaxation stops, often at its first step in the second functional, once it is predicted to gain under 4 meV more in the first or 8 meV in the second (16 after its first step), and that gain is counted. One that runs out of steps may have up to 50 meV left. The size correction (after Kumagai and Oba) uses a static permittivity of 15 to 82 by axis. Of the structures in PBEsol, 60 began from random distortions on the reported site, at charges of +4, +3, +2, +1, 0, −1 and −2. Where PBEsol left other forms near the best there, the lowest few were relaxed in r²SCAN+rVV10 too. Last, twelve in PBEsol began from the best structure of a nearby charge. That stage, with its finds carried to nearby charges, lowered the first supercell's own state by 0.12 eV at +2. Since the first supercell's size can decide between close structures, four more of them, at charges of +4 and +2, were relaxed in r²SCAN+rVV10 in a larger one too. No clearly lower state came of that. Each of two sites of Se had its own search through the charges. The numbers here are for the site Se2, on which the defect costs least in r²SCAN+rVV10, to within 0.05 eV, at a charge of 0.", "The levels on the other site are only for information, and are from r²SCAN+rVV10's energies in the first supercell, counted from HSE06's valence-band top. On Se1 it costs 0.87 eV more in mid-gap, and has (+4/+2) at 0.47 eV; (+2/−2) at 0.62 eV.", "No charge more positive than +4 was calculated, though it may reach one, so a level may be missing, and the formation energy too high.", "Only the nearest neighbours are listed, so longer bonds may be left out.", "An element's sites are numbered in the order in which the structure lists them.", "Every value leaves out spin–orbit coupling, which in r²SCAN+rVV10 narrows the host's gap by 0.55 eV (91%).", "The host was relaxed with its symmetry kept. On a coarser k-mesh that both codes took, VASP's gap with the supercell's PAW files differs from our DFT code's in HSE06 by +0.001 eV (+0.1%), and in DD-RSH-CAM by +0.022 eV (+3.0%).", "DD-RSH-CAM's share of exact exchange comes from the electronic permittivity in r²SCAN, and wasn't made self-consistent. Fitted to the screening in the random-phase approximation on r²SCAN's bands, its inverse range is 1.19 Å⁻¹.", "Spin–orbit coupling closes the host's gap in r²SCAN, or nearly does, and may invert its bands, so that gap's change may understate how far the edges move.", "The search can still miss a lower structure. In 91 settled defects of a random sample, twelve further random starting structures at each charge that they held lowered the least energy at some Fermi level by over 0.1 eV in 11, in r²SCAN's first supercell. The median of those falls was 0.4 eV (17% of the gap), and the largest 1.9 eV. Counting unstable charges too, 27 of 424 states fell by over 0.1 eV. This record's values include no such further random structures.", "At a charge of +2, the stage with random starts replaced the search's earlier state, for a gain of under 0.5 eV. That earlier state may not have gone on to any larger supercell or hybrid, where it could be the lower. ", "To scale any error here, 0.1 eV is 12% of this crystal's gap in HSE06. The tests and other runs of ours that the methods' notes cite mostly used earlier builds of the programs."], "on r²SCAN+rVV10": ["Aligned by the mean electrostatic potential, HSE06's valence-band top lies 0.17 eV below r²SCAN+rVV10's, and its conduction-band bottom 0.05 eV above r²SCAN+rVV10's, whose gap is 0.59 eV with the supercell's settings. Unless it is said below, a deep level stays put while those edges move, so its depth changes by that edge's shift.", "With r²SCAN+rVV10, VASP also relaxed the states that are stable or nearly so in a larger supercell, of 95 atoms whose images lie 14.3 Å apart, and corrected them likewise. That changed their energies by +0.55 eV at +4, +0.28 eV at +3, +0.32 eV at +2, +0.27 eV at +1, +0.06 eV at 0, 0.00 eV at −1 and +0.09 eV at −2. In that cell they and the perfect crystal were last relaxed with four k-points in place of one, which by itself changed their energies by up to 0.14 eV. The results include those changes, while the structures and the relaxation that follows a capture are the first cell's. Any other charge takes the change of the nearest one that was repeated. Counting from the valence-band top, the first cell alone gave (+4/0) at 0.63 eV; (0/−1) at 0.73 eV; (−1/−2) at 0.74 eV. Not all of that is settled. A still larger cell might move (+4/+3) and the formation energy by up to as much again, either way.", "At a charge of −1, with one unpaired electron and 39% of the atoms' spin on one Sn and one Bi, it has 3 Bi at 3.00 to 3.04 Å and 3 Se at 3.18 to 3.28 Å, where Se had 3 Bi at 2.85 Å, and lies 0.6 Å off the site. At a charge of 0, it has 3 Se at 2.76 to 3.33 Å and 3 Bi at 2.99 to 3.24 Å, where Se had 3 Bi at 2.85 Å, and lies 0.6 Å off the site. At a charge of +3, with one unpaired electron and 31% of the atoms' spin on one Bi, it has 3 Se at 2.72 to 2.81 Å, where Se had 3 Bi at 2.85 Å (of which 3 Bi are now 3.65 to 3.87 Å away), and lies 1.2 Å off the site. At a charge of +4, it has 3 Se at 2.69 to 2.75 Å, where Se had 3 Bi at 2.85 Å (of which 3 Bi are now 3.87 to 3.91 Å away), and lies 1.3 Å off the site.", "At a charge of +3 the defect can capture a hole from the valence-band top, which frees 0.49 eV. The atoms then move, by 3.9 amu^½ Å in mass-weighted distance, and give 0.32 eV to phonons, so the emission peaks at 0.17 eV. Of that relaxation, 0.14 eV is the correction for the cell's size, mostly for the ions' polarisation beyond it. The motion and its forces are only those within the cell. By the forces that set off that motion, the phonons' mean energy is 14 meV, and so the Huang–Rhys factor is 23. That makes the band 0.16 eV wide at half its height in the cold, and 0.31 eV at 300 K. The two states' parabolas cross 0.02 eV up, which is the classical barrier to capture without light. Any error in HSE06's gap passes into these energies. Stiff modes rule the phonons' mean energy, so the Huang–Rhys factor is a lower bound. By these energies so much of what the capture frees goes to phonons that it would hardly give light, so its peak and width are only for information. In our tests of an earlier version of this method in GaN, emission peaks were 0.15 to 0.9 eV too low, or 4 to 26% of its gap.", "No sure result came of the search for a distortion that traps an electron at a charge of +2, so a lower state at a charge of +1 may have been missed.", "The closed shell at a charge of +2 came out unstable beside a stable open one, from whose structure it may not have been started. So a lower form or spin of it may have been missed, and its energy and levels aren't settled. That charge may be the lowest in mid-gap, so the energy there isn't settled.", "These numbers aren't settled, and are only for information. The charges that came out stable are +4, +3, 0 and −1. With the Fermi level at the valence-band top, the formation energy came out at 0.40 eV at a charge of +2. Counted from the valence-band top, the runs put the level (+3/0) at 0.51 eV. In mid-gap the formation energy came out at 0.92 eV.", "With the Fermi level less than 0.17 eV above the valence-band top its energy is below zero, so it would form until it had pushed the Fermi level back.", "Its structure at a charge of +2 isn't described here, and may differ by bonds that are broken or made.", "The chemical potentials rest on energies at 0 K in r²SCAN+rVV10, by our DFT code, of the elements, the host and any competing phases, each relaxed within its symmetry and searched for lower magnetic states in small cells. Those phases were picked from lists of known and predicted crystals by earlier calculations and learned potentials' estimates, so one may have been missed. Unmeasured cells that seem to be only the host with a little of the guest weren't counted."], "on HSE06": ["Our DFT code then relaxed the perfect cell and nine of the defect's structures in HSE06, on the same lattice but without dispersion forces. The perfect cell's atoms moved by up to 0.03 Å, which gained 0.04 eV, and the defect's structures were given the same moves beforehand. The valence-band top and the gap of 0.84 eV are HSE06's by our DFT code for the crystal's own cell, whose atoms were relaxed likewise, but on a k-mesh and with its symmetry kept. That widened the gap by 0.03 eV.", "The study in r²SCAN has these doubts. The closed shell at a charge of +2 came out unstable beside a stable open one, from whose structure it may not have been started. So a lower form or spin of it may have been missed, and its energy and levels aren't settled. That charge may be the lowest in mid-gap, so the energy there isn't settled. The hybrid started only from its structures, so a level beside a charge of +2 isn't settled here either.", "At each structure's end our DFT code searched for a lower electronic state, with the net spin free. The atoms were held in that search, so it can miss a state that is lower only once they have moved. For the states that count it found none more than 0.03 eV lower.", "With r²SCAN+rVV10, VASP also relaxed the states that are stable or nearly so in a larger supercell, of 95 atoms whose images lie 14.3 Å apart, and corrected them likewise. That changed their energies by +0.55 eV at +4, +0.28 eV at +3, +0.32 eV at +2, +0.27 eV at +1, +0.06 eV at 0, 0.00 eV at −1 and +0.09 eV at −2. In that cell they and the perfect crystal were last relaxed with four k-points in place of one, which by itself changed their energies by up to 0.14 eV. HSE06 wasn't run in that cell, and its energies at those charges are given the same changes. A still larger cell might move a level by up to as much again, either way. Any other charge takes the change of the nearest one that was repeated.", "As the Fermi level rises through the gap, the defect's charge seems to go from +4 to 0, then −1, then −2. (+4/0) isn't settled, and came out 0.60 eV above the valence-band top and 0.24 eV below the conduction-band bottom. It takes more than one electron at once (negative U), and there the charge +3 lies 0.03 eV higher, +2 lies 0.07 eV higher and +1 lies 0.27 eV higher. (0/−1) lies 0.82 eV above the valence-band top and 0.01 eV below the conduction-band bottom. (−1/−2) lies 0.83 eV above the valence-band top and 0.00 eV below the conduction-band bottom.", "Counting from the valence-band top, the study from r²SCAN+rVV10's energies, in HSE06's gap of 0.81 eV on r²SCAN's structure, has (+4/+3) at 0.49 eV; (+3/0) at 0.51 eV; (0/−1) at 0.67 eV. Not all of that study's levels are settled.", "At a charge of −2, it has 3 Bi at 3.02 to 3.05 Å and 3 Se at 3.28 to 3.33 Å, where Se had 3 Bi at 2.84 Å, and lies 0.6 Å off the site. At a charge of −1, with one unpaired electron and 37% of the atoms' spin on one Sn and one Bi, it has 3 Bi at 3.01 to 3.03 Å and 3 Se at 3.22 to 3.32 Å, where Se had 3 Bi at 2.84 Å, and lies 0.6 Å off the site. At a charge of 0, it has 1 Se at 2.72 Å and 3 Bi at 2.99 to 3.26 Å, where Se had 3 Bi at 2.84 Å, and lies 0.6 Å off the site. At a charge of +4, it has 3 Se at 2.67 to 2.73 Å, where Se had 3 Bi at 2.84 Å (of which 3 Bi are now 3.93 to 3.96 Å away), and lies 1.4 Å off the site.", "At a charge of +2 it can rearrange, but the best such structure that was found misses being stable by 0.07 eV where it comes nearest: it has 3 Se at 2.70 to 3.20 Å and 1 Bi at 3.16 Å, where Se had 3 Bi at 2.84 Å (of which 2 Bi are now 3.68 to 3.87 Å away), and lies 1.1 Å off the site.", "The defect's own relaxation in HSE06 gained 0.05 eV at +4, 0.06 eV at +3, 0.04 eV at +2, 0.04 eV at +1, 0.03 eV at 0, 0.01 eV at −1 and 0.02 eV at −2.", "The following capture's numbers are only for information, and aren't settled, since one of its two states isn't counted as stable. At a charge of +1 the defect can capture an electron from the conduction-band bottom, which frees 0.51 eV. The atoms then move, by 5.3 amu^½ Å in mass-weighted distance, and give 0.29 eV to phonons, so the emission peaks at 0.23 eV. Of that relaxation, 0.07 eV is the correction for the cell's size, mostly for the ions' polarisation beyond it. The motion and its forces are only those within the cell. By the forces that set off that motion, the phonons' mean energy is 12 meV, and so the Huang–Rhys factor is 23. That makes the band 0.14 eV wide at half its height in the cold, and 0.29 eV at 300 K. The two states' parabolas cross 0.04 eV up, which is the classical barrier to capture without light. Any error in HSE06's gap passes into these energies. This capture is at the level (+1/0), 0.33 eV above the valence-band top and 0.51 eV below the conduction-band bottom. That isn't among the levels above, since the state at a charge of +1 misses being stable by 0.27 eV where it comes nearest. In that state, with one unpaired electron and 47% of the atoms' spin on one Sn and one Bi, it has 2 Se at 2.69 to 3.16 Å and 2 Bi at 3.09 to 3.15 Å, where Se had 3 Bi at 2.84 Å (of which 1 Bi is now 3.63 Å away), and lies 0.8 Å off the site.", "That near the conduction-band bottom, and at so high a charge, (−1/−2) may not lie in the gap at all, given the error of the correction for the cell's size. No sure result came of the search for a distortion that traps an electron at a charge of +2, so a lower state at a charge of +1 may have been missed.", "The charge −1 is stable by only 0.01 eV, which is within this method's error, so it may not be stable at all."], "on DD-RSH-CAM": ["Our DFT code then relaxed the perfect cell and nine of the defect's structures in DD-RSH-CAM, on the same lattice but without dispersion forces. The perfect cell's atoms moved by up to 0.01 Å, which gained 0.01 eV, and the defect's structures were given the same moves beforehand. The valence-band top and the gap of 0.75 eV are DD-RSH-CAM's by our DFT code for the crystal's own cell, whose atoms were relaxed likewise, but on a k-mesh and with its symmetry kept. That widened the gap by 0.02 eV. DD-RSH-CAM's share of exact exchange falls from 100% at short range to 6% at long range, which is the inverse of the crystal's electronic permittivity, and is half way between at 0.4 Å.", "The study in r²SCAN has these doubts. The closed shell at a charge of +2 came out unstable beside a stable open one, from whose structure it may not have been started. So a lower form or spin of it may have been missed, and its energy and levels aren't settled. That charge may be the lowest in mid-gap, so the energy there isn't settled. The hybrid started only from its structures, so a level beside a charge of +2 isn't settled here either.", "A carrier is widely spread in the hybrid. Such an electron's level is less sure.", "At each structure's end our DFT code searched for a lower electronic state, with the net spin free. The atoms were held in that search, so it can miss a state that is lower only once they have moved. For the states that count it found none more than 0.03 eV lower.", "With r²SCAN+rVV10, VASP also relaxed the states that are stable or nearly so in a larger supercell, of 95 atoms whose images lie 14.3 Å apart, and corrected them likewise. That changed their energies by +0.55 eV at +4, +0.28 eV at +3, +0.32 eV at +2, +0.27 eV at +1, +0.06 eV at 0, 0.00 eV at −1 and +0.09 eV at −2. In that cell they and the perfect crystal were last relaxed with four k-points in place of one, which by itself changed their energies by up to 0.14 eV. DD-RSH-CAM wasn't run in that cell, and its energies at those charges are given the same changes. A still larger cell might move a level by up to as much again, either way. Any other charge takes the change of the nearest one that was repeated.", "As the Fermi level rises through the gap, the defect's charge seems to go from +4 to +3, then 0, then −1. (+4/+3) lies 0.49 eV above the valence-band top and 0.25 eV below the conduction-band bottom. (+3/0) isn't settled, and came out 0.51 eV above the valence-band top and 0.24 eV below the conduction-band bottom. It takes more than one electron at once (negative U), and there the charge +2 lies 0.07 eV higher and +1 lies 0.26 eV higher. (0/−1) lies 0.72 eV above the valence-band top and 0.03 eV below the conduction-band bottom.", "Counting from the valence-band top, the study from r²SCAN+rVV10's energies, in HSE06's gap of 0.8 eV, has (+4/+3) at 0.49 eV; (+3/0) at 0.51 eV; (0/−1) at 0.67 eV. That puts (+4/+3) 0.32 eV, (+3/0) 0.30 eV and (0/−1) 0.14 eV below HSE06's conduction-band bottom. Not all of that study's levels are settled.", "At a charge of −1, with one unpaired electron and 35% of the atoms' spin on one Sn and one Bi, it has 3 Bi at 3.03 to 3.06 Å and 3 Se at 3.19 to 3.29 Å, where Se had 3 Bi at 2.85 Å, and lies 0.6 Å off the site. At a charge of 0, it has 3 Se at 2.75 to 3.34 Å and 3 Bi at 3.01 to 3.26 Å, where Se had 3 Bi at 2.85 Å, and lies 0.6 Å off the site. At a charge of +3, with one unpaired electron and 38% of the atoms' spin on one Bi and one Sn, it has 3 Se at 2.70 to 2.82 Å, where Se had 3 Bi at 2.85 Å (of which 3 Bi are now 3.66 to 3.91 Å away), and lies 1.3 Å off the site. At a charge of +4, it has 3 Se at 2.68 to 2.74 Å, where Se had 3 Bi at 2.85 Å (of which 3 Bi are now 3.90 to 3.93 Å away), and lies 1.3 Å off the site.", "The defect's own relaxation in DD-RSH-CAM gained 0.02 eV at +4, 0.03 eV at +3, 0.02 eV at +2, 0.02 eV at +1, 0.02 eV at 0, 0.01 eV at −1 and 0.02 eV at −2. At a charge of +3 a carrier has a wide orbital, which in so small a cell gains up to 0.11 eV too much by exchange with itself, so it may be bound that much less.", "The following capture's numbers are only for information, and aren't settled, since a carrier has a wide orbital, which so small a cell confines. At a charge of +3 the defect can capture a hole from the valence-band top, which frees 0.49 eV. The atoms then move, by 4.1 amu^½ Å in mass-weighted distance, and give 0.33 eV to phonons, so the emission peaks at 0.16 eV. Of that relaxation, 0.13 eV is the correction for the cell's size, mostly for the ions' polarisation beyond it. The motion and its forces are only those within the cell. By the forces that set off that motion, the phonons' mean energy is 13 meV, and so the Huang–Rhys factor is 25. That makes the band 0.15 eV wide at half its height in the cold, and 0.31 eV at 300 K. The two states' parabolas cross 0.02 eV up, which is the classical barrier to capture without light. Any error in DD-RSH-CAM's gap passes into these energies.", "No sure result came of the search for a distortion that traps an electron at a charge of +2, so a lower state at a charge of +1 may have been missed.", "The level (0/−1) lies so near the conduction-band bottom that the charge −1 may not be stable."]}, "run_times": ["HSE06 single point, with a search for lower states, in our DFT code, 2 runs (50 atoms): 86 to 181 s each on 8 vCPUs (AMD EPYC).", "HSE06 relaxation, with a search for lower states, in our DFT code, 10 runs (50 atoms): 203 to 1,602 s each on 8 vCPUs (AMD EPYC, Intel Xeon).", "HSE06 band edges of the host in our DFT code (5 atoms): 5 s on 16 vCPUs (AMD EPYC).", "HSE06 relaxation of the host's own cell in our DFT code (5 atoms): 45 s on 8 vCPUs (Intel Xeon).", "HSE06 band edges of the host in our DFT code (5 atoms): 14 s on 8 vCPUs (AMD EPYC).", "DD-RSH-CAM single point, with a search for lower states, in our DFT code, 2 runs (50 atoms): 134 to 342 s each on 8 vCPUs (AMD EPYC).", "DD-RSH-CAM relaxation, with a search for lower states, in our DFT code, 10 runs (50 atoms): 187 to 2,746 s each on 8 vCPUs (AMD EPYC, Intel Xeon).", "DD-RSH-CAM band edges of the host in our DFT code, 2 runs (5 atoms): 8 to 17 s each on 16 vCPUs (AMD EPYC, Intel Xeon).", "DD-RSH-CAM relaxation of the host's own cell in our DFT code (5 atoms): 32 s on 8 vCPUs (AMD EPYC).", "HSE06 single point of a reference in our DFT code, 2 runs (2 to 3 atoms): 12 to 17 s each on 8 vCPUs (AMD EPYC).", "r²SCAN+rVV10 single point, with a search for lower states, in our DFT code, 5 runs (50 atoms): 52 to 154 s each on 8 vCPUs (AMD EPYC, Intel Xeon).", "r²SCAN+rVV10 single point of a reference in our DFT code, 2 runs (2 to 3 atoms): 3 to 5 s each on 8 vCPUs (AMD EPYC, Intel Xeon).", "G₀W₀ of the host in our DFT code (5 atoms): 35 s on 16 vCPUs (AMD EPYC).", "G₀W₀ of a doped supercell in our DFT code (50 atoms): 94 s on 16 vCPUs (AMD EPYC)."]}